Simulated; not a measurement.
{"formula": "Ag5Zn2Al", "space_group": "Pbam", "property": "orbital make-up of the electronic states", "method": {"name": "r²SCAN, with Löwdin's projections of the states", "program": "our DFT code", "known_error": "In our tests on 61 crystals, our DFT code and VASP agreed within 0.05 eV on a centre and 1 point on a share nine times in ten, but another choice of orbitals often changes a share by 10 to 60% of itself, and typically moves a centre by 0.1 eV, or by 0.3 for an early metal's d and 0.7 for a metal's p."}, "notes": ["Our DFT code projects the states on free atoms' orbitals, made orthogonal by Löwdin's method, and our own script averages over energy, so counts and shares are approximate.", "A shell's centre is the mean energy of the middle 80% of its filled states, over all its element's atoms, and its marks are the means around their 10% and 90% points. Its count includes its share of the bonds, so a formally empty shell has one too.", "In our tests against measurement (in arXiv:1505.05245 and arXiv:2007.11150), r²SCAN put the d states of Zn and Cd 1.6 to 3.2 eV too high.", "Energies are from the Fermi level, and states are counted down to −12 eV, or −17 for Zn 3d and Al 3p. A shell may have gaps between its marks, so its centre is a mean and needn't be a level. Weight in a distant band can pull a mark far out, and the centre too.", "Densities of states are of both spins, and are converged to about 5%, except beside narrow peaks and in dips. Those at the Fermi level are averaged over about 0.1 eV, so beside a steep edge they take in its tail."], "caution": "Some of these results are doubtful; see the notes after them.", "structure": {"cell": {"a": 5.572, "b": 11.077, "c": 4.178}, "sites": [["Ag", "2a", 0, 0, 0], ["Ag", "4g", 0.0593, 0.2585, 0], ["Ag", "4h", 0.2085, 0.6169, 0.5], ["Zn", "4h", 0.2053, 0.8705, 0.5], ["Al", "2c", 0, 0.5, 0]], "relaxed_in": "r²SCAN", "starting_structure": "a calculated one from the Alexandria database"}, "values": {"filled_shells": {"Ag 4d": {"electrons_per_atom": 9.8, "centre_eV": -5.38, "lower_mark_eV": -6.7, "upper_mark_eV": -4.1}, "Zn 3d": {"electrons_per_atom": 10.0, "centre_eV": -7.83, "lower_mark_eV": -8.0, "upper_mark_eV": -7.0}, "Al 3p": {"electrons_per_atom": 3.0, "centre_eV": -3.64, "lower_mark_eV": -7.4, "upper_mark_eV": -0.6}}, "states_at_the_fermi_level_per_eV_per_atom": 0.24, "mean_states_per_eV_per_atom_in_ranges_from_the_fermi_level": {"−1.5 to 0 eV": 0.27, "−0.3 to 0 eV": 0.25, "0 to 0.3 eV": 0.24, "0 to 1.5 eV": 0.24}, "shares_at_the_fermi_level_percent": {"Al 3p": 23, "Ag 4d": 11, "the rest": 65}, "states_at_the_fermi_level_per_eV_per_atom_of_its_element": {"Ag 4d": 0.04, "Zn 3d": 0.005, "Al 3p": 0.44}}, "ground_state": {"method": "r²SCAN", "program": "our DFT code", "energy_above_hull_meV_per_atom": 28, "magnetic_order": "none"}, "notes_on_the_results": {"notes": ["Within 1.5 eV of the Fermi level the density of states, per eV and atom and averaged over about 0.1 eV, is highest (0.31) at −1.40 eV. Within 1.5 eV of the Fermi level it is lowest (0.20) at +0.85 eV.", "The rest of the states lies in shells that aren't named, such as most elements' outer s, or in no orbital, as between the atoms. At the Fermi level it is so large that the named shells are a poor description. Most metals' empty p shells aren't projected on, so their neighbours' counts and shares take in part of that weight."]}, "run_times": {"this_property": ["Our DFT code, r²SCAN single point with density of states (16 atoms, 252 k-points, 1,152-point k-mesh for the density of states): 48 s on 16 vCPUs (AMD EPYC)."]}}